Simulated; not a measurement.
{"series": "Loss of Br from CoBrₙ as a radical, in the gas", "what_changes": "the number of ligands, n", "about": "These values are gathered from the members' own records, and the series may have further members that aren't given here. A pair of members is compared in the methods that have both. The methods disagree on it if two put it in opposite orders, each by more than any stated margin, and it's otherwise too close to tell if one is within that margin. Signs are counted likewise. A percentage is null where the mean size is within the margin. Agreement between methods doesn't show that they're right.", "quantities": [{"quantity": "the reaction's enthalpy at 298 K, in kJ/mol", "methods_and_checks": ["Single points, in Gaussian bases, on PBE0-D3(BJ) structures, with shared vibrational and spin–orbit terms. CCSD(T) is in a triple-zeta basis, with MP2's correction to quadruple zeta. A member may never have been made. The check that follows covers only the members that are marked as within it. On 30 measured transition metals' bond enthalpies (nearly all to F, Cl or methyl, and none of them to Zr or Hf), ωB97M-V is off by a mean of 18 kJ/mol (4.8%), and passes the marks that were set beforehand."], "members": [{"member": "CoBr3", "note": "It's within the check. ωB97M-V's reaction energy is 44 kJ/mol below CCSD(T)'s 161 (both electronic), so the main value is unsure. CCSD(T) is unsure for CoBr3, whose T1 diagnostic is 0.051.", "ωB97M-V": 95.1, "PBE0-D3(BJ)": 138.7, "r²SCAN-D4": 197.0, "ωB97M(2)": 148.6, "CCSD(T)": 139.4}, {"member": "CoBr2", "note": "It's within the check. ωB97M-V's reaction energy is 32 kJ/mol below CCSD(T)'s 391 (both electronic), so the main value is unsure. CCSD(T) is unsure for CoBr, whose T1 diagnostic is 0.050.", "ωB97M-V": 337.9, "PBE0-D3(BJ)": 356.5, "r²SCAN-D4": 366.4, "ωB97M(2)": 344.9, "CCSD(T)": 370.0}, {"member": "CoBr", "note": "It's within the check. CCSD(T) is unsure for CoBr, whose T1 diagnostic is 0.050.", "ωB97M-V": 290.2, "PBE0-D3(BJ)": 303.2, "r²SCAN-D4": 329.7, "ωB97M(2)": 313.5, "CCSD(T)": 270.0}], "agreement": {"margin": 4.0, "all methods": {"on_each_member's_sign": {"agree": 3, "disagree": 0}, "on_each_pair's_order": {"agree": 3, "disagree": 0}}, "PBE0-D3(BJ) against ωB97M-V": {"on_each_member's_sign": {"agree": 3, "disagree": 0}, "on_each_pair's_order": {"agree": 3, "disagree": 0}, "mean_difference": 25.1, "mean_absolute_difference_as_percent_of_the_mean_size": 10.4, "mean_absolute_difference_in_changes_between_members_as_percent_of_their_mean_size": 12.6}, "r²SCAN-D4 against ωB97M-V": {"on_each_member's_sign": {"agree": 3, "disagree": 0}, "on_each_pair's_order": {"agree": 3, "disagree": 0}, "mean_difference": 56.6, "mean_absolute_difference_as_percent_of_the_mean_size": 23.5, "mean_absolute_difference_in_changes_between_members_as_percent_of_their_mean_size": 30.2}, "ωB97M(2) against ωB97M-V": {"on_each_member's_sign": {"agree": 3, "disagree": 0}, "on_each_pair's_order": {"agree": 3, "disagree": 0}, "mean_difference": 27.9, "mean_absolute_difference_as_percent_of_the_mean_size": 11.6, "mean_absolute_difference_in_changes_between_members_as_percent_of_their_mean_size": 19.2}, "CCSD(T) against ωB97M-V": {"on_each_member's_sign": {"agree": 3, "disagree": 0}, "on_each_pair's_order": {"agree": 3, "disagree": 0}, "mean_difference": 18.7, "mean_absolute_difference_as_percent_of_the_mean_size": 13.4, "mean_absolute_difference_in_changes_between_members_as_percent_of_their_mean_size": 26.6}}}, {"quantity": "the length of the bond that breaks, in Å", "methods_and_checks": ["Relaxed in PBE0-D3(BJ), in the DFT code. On 33 measured gas-phase bond lengths, PBE0-D3(BJ) is off by a mean of 0.009 Å (0.5%), and passes the marks that were set beforehand."], "members": [{"member": "CoBr3", "PBE0-D3(BJ)": 2.223}, {"member": "CoBr2", "PBE0-D3(BJ)": 2.216}, {"member": "CoBr", "PBE0-D3(BJ)": 2.208}]}]}